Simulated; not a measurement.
{"formula": "MgMn2S4", "space_group": "P2/m", "property": "magnetocrystalline anisotropy and orbital moments", "method": {"name": "r²SCAN with spin–orbit coupling, in the projected form, by second variation, without the spins' canting", "program": "dft", "known_error": "Our tests hardly cover such a crystal, and so don't give its error. r²SCAN has no unique form for spins that can tilt. On 60 random magnets with small cells, in the DFT code but with older PAW data and coarser k-meshes, the spin–orbit part in its multicollinear form, which we trust less, differed from the projected form's by a median of 21%, and had the other sign for 6."}, "notes": ["These values belong to the calculated collinear order, which may well not be the real one, and another order would have others.", "The anisotropy is for 0 K, and includes the dipolar energy. We haven't tested the orbital moments against measurements.", "The remaining notes are on the crystal's structure and ground state.", "r²SCAN can choose the wrong magnetic order, or give one to a crystal that really has none."], "caution": "Some of these results are doubtful; see the notes after them.", "structure": {"cell": {"a": 6.032, "b": 3.404, "c": 6.355, "beta": 91.74}, "sites": [["Mg", "1a", 0, 0, 0], ["Mn", "1d", 0.5, 0, 0], ["Mn", "1f", 0, 0.5, 0.5], ["S", "2m", 0.205, 0, 0.6659], ["S", "2n", 0.2886, 0.5, 0.1598]], "relaxed_in": "r²SCAN", "starting_structure": "a calculated one from the Materials Project"}, "values": {"anisotropy_constant_MJ_per_m3": 0.22, "anisotropy_energy_meV_per_magnetic_atom": 0.091, "easy_axis": "[−0.14 0 1]", "hard_axis": "b", "direction_is_clear_of_the_known_error": null, "orbital_moments_μB": {"spins along [−0.14 0 1]": {"Mn1": 0.003, "Mn2": 0.001}, "spins along [1 0 0.16]": {"Mn1": 0.002, "Mn2": 0.004}}}, "ground_state": {"method": "r²SCAN", "program": "dft", "energy_above_hull_meV_per_atom": 77, "magnetic_order": "antiferromagnetic"}, "notes_on_the_results": {"notes": ["In the calculated order, spins are opposed in all of the Mn1–Mn1 pairs at 3.40 Å and in all of the Mn2–Mn2 pairs at 3.40 Å. An element's sites are numbered as they come in the structure. The real crystal's pattern can be another.", "These values may be far off, even in sign, since it is an insulator whose Mn has 4 of one spin's d orbitals, and none of the other's, over 80% full.", "Spin–orbit coupling is added to the collinear state by second variation. In r²SCAN the spin moments within atomic spheres are Mn1 ±3.64, Mn2 ±3.59 μB. Without spin–orbit coupling, and on a rough k-mesh, the gap is about 0.8 eV.", "The easiest direction comes out as [−0.14 0 1]. Spins along [1 0 0.16] cost 0.091 meV per magnetic atom more, and along b, the hardest, 0.293. The barrier between the first two is K = 0.225 MJ/m³. In our tests on insulators semilocal functionals have missed by as much as this K, so which direction is easiest is in some doubt.", "In meV per magnetic atom, the energy along [1 0 0.16] less that along [−0.14 0 1] is made of +0.091 from spin–orbit coupling in second variation and +0.001 from the dipolar fields between the atoms (without a sample's shape). Half the change in each element's spin–orbit energy is Mg +0.000, Mn +0.088, S +0.002. That splits what two elements cause together equally between them, and would add up to the first part if second order were exact.", "Orbital moments are means over a site's atoms, projected on orthogonalised (Löwdin) atomic orbitals, in second variation, and positive where parallel to the atom's spin.", "The dipolar part is summed over the spin density of the run without spin–orbit coupling. It leaves out each atom's field on itself, taking an atom to be all the points that lie nearest to it. With touching spheres as the atoms, it would be +0.003 meV per magnetic atom, in place of +0.001.", "In its projected form, r²SCAN sees the spin density only along the direction that is being tested, so a tilt of the spins away from that direction has no exchange field. Symmetry lets the spins cant when they lie along some of these directions. The projected form leaves out the energy of that canting, which can exceed the whole anisotropy, and reverse its sign. Second variation in the multicollinear form, which includes canting but can also give an ion a false anisotropy, above all one of spin ½, would make the whole energy along [1 0 0.16] less that along [−0.14 0 1] +0.094 meV per magnetic atom, in place of +0.091.", "The finest k-mesh has 512 points, with a smearing of 0.05 eV. The directions are compared by their free energies at that smearing. The PAW data and the cutoff, of 528 eV, are the defaults of the DFT code.", "The remaining notes are on the crystal's structure and ground state.", "Another structure of this formula, one from the Materials Project in space group Imma, lies 35 meV per atom below the crystal.", "In its magnetic order, a distortion shifts atoms by up to 0.01 Å, which is averaged out in the structure that is given.", "Without a U, the gap in r²SCAN of a compound with moments on an open d shell can be several times too narrow."]}, "run_times": {"this_property": ["r²SCAN single point (14 atoms, 4×4×4 k-mesh, spin-polarised): 19 s on 4 vCPUs (Intel Xeon).", "NumPy and SciPy, dipolar sum over the spin density: 7 s on 4 vCPUs (Intel Xeon).", "r²SCAN single point with force-theorem magnetic anisotropy, continued from the converged state, 2 runs (14 atoms, 4×4×4 k-mesh, 8×8×8 k-mesh for the non-self-consistent bands, spin-polarised): 4.8 to 5.6 min each on 4 vCPUs (Intel Xeon).", "Together these used 43 vCPU-minutes."]}}